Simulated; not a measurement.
{"formula": "Pt3SnBi5", "space_group": "P2/m", "property": "relaxed structure and formation energy", "method": {"name": "r²SCAN+rVV10", "program": "dft"}, "notes": ["A learned potential took the relaxation's first steps, and DFT finished it. No distortion of lower symmetry was looked for, except any that an order of spins or orbitals brings, so the crystal may be unstable against one.", "The values with spin–orbit coupling rest on a further run, with no atom moved. All the others leave it out. In our tests on four compounds of Pb, formation energies lay 0.12 eV per atom below measured enthalpies on average without the coupling, and 0.03 below with it.", "The hull is built from a list of measured and predicted phases of these elements, in the same method. Most of those were relaxed by a learned potential and then loosely by DFT, which in a few left the potential's cell as it was.", "In our tests the cohesive energies of 22 transition metals missed by 0.4 eV per atom on average, and a compound carries its elements' errors in proportion.", "Without spin–orbit coupling, which lowers free atoms of Tl, Pb, Bi and Po, the cohesive energy is too high.", "The states at the Fermi level are averaged over about 0.1 eV.", "A label such as Pt1 counts that element's sites, in the structure's order.", "The formation energy is relative to fcc Pt, grey Sn and rhombohedral Bi.", "Our list of phases has no other structure of this formula, so none was compared."], "values": {"formation_energy_eV_per_atom": -0.304, "energy_above_hull_meV_per_atom": 16, "cohesive_energy_eV_per_atom": 4.14, "band_gap_eV": 0.0, "states_at_fermi_level_per_eV_per_atom": 0.32, "unenhanced_sommerfeld_coefficient_mJ_per_K2_per_mol_of_atoms": 0.75, "density_g_per_cm3": 12.49, "volume_Å3_per_atom": 25.83, "magnetic_order": "none", "formation_energy_with_spin_orbit_eV_per_atom": -0.242, "band_gap_with_spin_orbit_eV": 0.0, "states_at_fermi_level_with_spin_orbit_per_eV_per_atom": 0.29, "dimensions_of_bonding": 3, "is_polar": false, "nearest_neighbours_Å": {"Pt–Sn": 2.66, "Pt–Bi": 2.73}, "neighbours": {"Pt1 and Pt2": "6 Bi at 2.73 to 2.77 Å [octahedron, angles 85 to 95°]", "Pt3": "1 Sn at 2.66 Å and 5 Bi (2 at 2.75, 2 at 2.76 and 1 at 2.79 Å)", "Pt4": "2 Sn at 2.70 Å and 4 Bi (2 at 2.74 and 2 at 2.79 Å)", "Sn": "3 Pt (1 at 2.66 and 2 at 2.70 Å) and 1 Bi at 2.99 Å", "Bi1 and Bi3": "3 Pt at 2.74 to 2.79 Å and 1 Bi at 3.03 to 3.05 Å", "Bi2": "3 Pt (2 at 2.77 and 1 at 2.79 Å) and 1 Sn at 2.99 Å", "Bi4 and Bi5": "3 Pt at 2.73 to 2.76 Å and 1 Bi at 3.03 to 3.04 Å"}, "lowest_mixture_of_other_formulas": [{"formula": "PtBi2", "space_group": "Pbca", "share_of_atoms": 0.667, "formation_energy_eV_per_atom": -0.274, "structure_is_from": "the Materials Project"}, {"formula": "PtSn", "space_group": "P6_3/mmc", "share_of_atoms": 0.222, "formation_energy_eV_per_atom": -0.615, "structure_is_from": "the Materials Project"}, {"formula": "Bi", "share_of_atoms": 0.111}], "energy_above_that_mixture_meV_per_atom": 16}, "structure": {"cell": {"a": 6.794, "b": 4.082, "c": 16.766, "beta": 90.36}, "sites": [["Pt", "1a", 0, 0, 0], ["Pt", "1h", 0.5, 0.5, 0.5], ["Pt", "2m", 0.0055, 0, 0.6668], ["Pt", "2n", 0.4932, 0.5, 0.829], ["Sn", "2m", 0.3563, 0, 0.7386], ["Bi", "2m", 0.3653, 0, 0.0723], ["Bi", "2m", 0.3703, 0, 0.4007], ["Bi", "2n", 0.1339, 0.5, 0.903], ["Bi", "2n", 0.1398, 0.5, 0.5712], ["Bi", "2n", 0.1415, 0.5, 0.24]], "relaxed_in": "r²SCAN+rVV10", "before_relaxation": {"source": "a calculated one from the Alexandria database", "space_group": "P2/m", "cell": {"a": 6.893, "b": 4.181, "c": 16.817, "beta": 90.56}, "sites": [["Pt", "1a", 0, 0, 0], ["Pt", "1h", 0.5, 0.5, 0.5], ["Pt", "2m", 0.0053, 0, 0.6666], ["Pt", "2n", 0.4932, 0.5, 0.8286], ["Sn", "2m", 0.3552, 0, 0.7398], ["Bi", "2m", 0.3649, 0, 0.0734], ["Bi", "2m", 0.3704, 0, 0.4017], ["Bi", "2n", 0.1347, 0.5, 0.9041], ["Bi", "2n", 0.1401, 0.5, 0.5723], ["Bi", "2n", 0.1422, 0.5, 0.2412]]}}, "notes_on_the_results": {"notes": ["The relaxed crystal is itself among the listed phases, one from Alexandria.", "No lower state came from starting with parallel spins."], "on_the_method": {"known_error": "On compounds with a large volume per atom in our tests, it missed measured formation enthalpies by 0.06 eV per atom and volumes by 1.7% on average. Its competing phases and elements may have used any of our builds. Put on one zero, their energies agreed within 0.13 meV per atom in nine of ten, but about one magnetic run in fifty ended in another state."}}, "run_times": {"relaxation_and_ground_state": ["The learned potential PET-MAD, first guess at the structure, which DFT may not use (18 atoms): 13 s on 4 vCPUs (Intel Xeon).", "r²SCAN+rVV10 single point, 5 runs (18 atoms): from 9 s (84 k-points, light settings) to 29 s (192 k-points) on 16 vCPUs (Intel Xeon), summing to 79 s.", "r²SCAN+rVV10 relaxation, 2 runs (18 atoms): 26 s (96 k-points, 7 steps) and 41 s (192 k-points, 5 steps) on 16 vCPUs (Intel Xeon).", "r²SCAN+rVV10 single point with band energies (18 atoms, 96 k-points, bands at 148 k-points): 53 s on 16 vCPUs (Intel Xeon).", "r²SCAN+rVV10 single point with density of states (18 atoms, 70 k-points, 560-point k-mesh for the density of states): 26 s on 16 vCPUs (Intel Xeon).", "r²SCAN+rVV10+SOC single point with density of states (18 atoms, 70 k-points, 560-point k-mesh for the density of states): 2.2 min on 16 vCPUs (Intel Xeon).", "Together these used 97 vCPU-minutes."]}}